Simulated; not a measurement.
{"formula": "Ca2MnVO6", "space_group": "P2_1/m", "property": "magnetic ordering temperature, exchange couplings and magnons", "method": {"name": "r²SCAN+U (U = 1.7 eV on Mn and 1 eV on V) fit to collinear orders' energies, with a classical Monte Carlo", "program": "The DFT code and UppASD 6.0.2", "known_error": "On oxides and fluorides with a U it was mostly too low, and came within a quarter of the measured ordering temperature for 7 of 9 in our first test but only 1 of 11 in a second, where it gave 0.1 to 2 times the measured one, and it was far too high for a ferromagnetic iodide."}, "notes": ["The couplings are from the energies of collinear orders, with the relaxed crystal held. 17 runs were made, in cells of up to 40 atoms. The k-meshes have 48 to 96 points.", "The magnons are from linear spin-wave theory without anisotropy.", "The Curie–Weiss temperature is much rougher than an ordering temperature, and can have the wrong sign where couplings compete.", "A coupling's neighbours are the number of such pairs that an atom of its first site has, on average.", "With the same couplings, quantum spins S would have mean-field and Curie–Weiss temperatures (S + 1)/S times as large as these classical ones.", "With a U the couplings and magnons may still be too strong. Classical spins order too low, which can hide that in the temperature.", "The remaining notes are on the crystal's structure and ground state.", "In our tests on oxides, the gap in r²SCAN with a U missed measured ones by 0.5 eV on average, and was about as often too wide as too narrow.", "r²SCAN+U can choose the wrong magnetic order, or give one to a crystal that really has none."], "caution": "Some of these results are doubtful; see the notes after them.", "values": {"neel_temperature_K": 48, "mean_field_temperature_K": 70, "curie_weiss_temperature_K": -56, "model_keeps_the_order": true, "magnon_bandwidth_meV": 9.9, "fastest_magnon_speed_km_per_s": 4.9, "slowest_magnon_speed_km_per_s": 1.8, "mean_spins_with_what_they_induce_μB": {"Mn": 4.0}, "chief_couplings": [{"pair": "Mn–Mn", "distance_Å": 3.7, "neighbours": 2, "spins": "opposed", "J_meV": -4.92}, {"pair": "Mn–Mn", "distance_Å": 5.5, "neighbours": 2, "spins": "opposed", "J_meV": -1.78}, {"pair": "Mn–Mn", "distance_Å": 6.51, "neighbours": 4, "spins": "opposed", "J_meV": 0.09}, {"pair": "Mn–Mn", "distance_Å": 6.63, "neighbours": 4, "spins": "parallel", "J_meV": 0.08}, {"pair": "Mn–Mn", "distance_Å": 7.4, "neighbours": 2, "spins": "parallel", "J_meV": 0.77}, {"pair": "Mn–Mn", "distance_Å": 7.47, "neighbours": 2, "spins": "opposed", "J_meV": -1.64}]}, "structure": {"cell": {"a": 5.352, "b": 7.405, "c": 5.499, "beta": 93.03}, "sites": [["Ca", "2e", 0.0052, 0.25, 0.4448], ["Ca", "2e", 0.4903, 0.25, 0.9519], ["Mn", "2a", 0, 0, 0], ["V", "2d", 0.5, 0, 0.5], ["O", "2e", 0.5794, 0.25, 0.5197], ["O", "2e", 0.9226, 0.25, 0.0143], ["O", "4f", 0.2293, 0.0395, 0.6846], ["O", "4f", 0.2985, 0.041, 0.2118]], "relaxed_in": "r²SCAN+U (U = 1.7 eV on Mn and 1 eV on V)", "starting_structure": "a guess, made by putting other elements into a known structure and scaling its cell"}, "ground_state": {"method": "r²SCAN+U", "program": "dft", "energy_above_hull_meV_per_atom": 65, "magnetic_order": "antiferromagnetic"}, "notes_on_the_results": {"notes": ["Some of its fitted couplings may be false, so none of these values can be relied on.", "They are fitted to E = −Σ J e·e over pairs of unit vectors, so a positive J favours parallel spins. There are 7 couplings, out to 7.5 Å, which take in those of longer bonds. Of the couplings, 1 is too small to tell from none, and taken as none. The fit misses the energies by 0.08 meV per spin, where those energies span 16 meV per spin.", "All of one atom's couplings add up to: Mn +18.2 meV. In such a sum each counts as positive where it favours this order. In the model, parallel spins lie 16 meV per spin above this order, with the structure held.", "In the model this order is stable against every small turn, so no spiral, canting or other order lies lower.", "The fit has strong couplings of opposite signs at about 7.4 Å. They may stand in for a longer bond that it lacks, in which case its ordering temperature and magnons may be far off."]}, "run_times": {"this_property": ["r²SCAN+U single point, 17 runs (spin-polarised): from 16 s (20 atoms, 96 k-points) to 52 s (40 atoms, 54 k-points) on 16 vCPUs (AMD EPYC), summing to 8.5 min.", "UppASD, classical Heisenberg Monte Carlo temperature scan with the model's ground state and spin waves (4 spins and 32 couplings per cell, supercells of some thousands of spins): 30 s on 16 vCPUs (AMD EPYC).", "Together these used 2.4 vCPU-hours."]}}